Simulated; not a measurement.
{"property": "segregation of a dopant, solute or vacancy to a planar fault", "host": "Os", "host_structure": "hcp", "fault": "I2 stacking fault on (0 0 0 1)", "guest": "La on a site of Os", "series": ["Guests on sites of Os at the I2 stacking fault on (0 0 0 1) in hcp Os"], "definition": "A segregation energy is that of the cell with the guest at a site, less that with it at the reference, 11.9 Å from the fault's middle. A negative one means that the fault binds the guest.", "method": "r²SCAN, with plane waves and PAW, in a fixed periodic cell of 144 sites, in which the faults lie 26 Å apart and the guest 9.5 Å from its images. The learned potential PET-MAD, which knows no charge, relaxed 15 starts, with the guest or its neighbours pushed off each site. r²SCAN relaxed every atom, from each ideal site, keeping each start's symmetry. The plane waves faded out smoothly about a cutoff of 540 eV, with Gaussian smearing of 0.2 eV, and energies are taken to zero width. It was relaxed on 4×4×1 k-points, and its energy is on 7×7×2. The DFT code's search for lower electronic states ran on each final structure, on the coarser mesh, and included magnetic ones. PBEsol and RPBE repeated the main sites as single points on r²SCAN's structures, at 330 and 330 eV. The structures were scaled by 0.997 for PBEsol and 1.010 for RPBE, which brings the pure host to that functional's own volume. There is no spin–orbit coupling, and no vibration or temperature. Neighbours are listed out to 3.26 Å, or to 1.22 times the nearest one's distance if that is more.", "known_errors": "No segregation energy has been checked directly. The changes that they imply in an intrinsic fault's energy missed their check against four measured alloys of Cu and Ag, with 5 to 10% of solute: all fell, as measured, but the median error was 75% (8 mJ/m²), and the three of Cu fell too far. Wider or longer cells, or denser k-meshes, moved the energies of ten substitutional solutes in nonmagnetic elemental metals by 0.005 eV (5%) on average, and at most by 0.02. Larger cells weren't tried in compounds. A search with three times the starts and no symmetry changed one of 13 cases drawn at random, none of them an interstitial, by over 0.01 eV. That was Ni in TiN, by 0.06, which can leave its site in several directions. A metal's expansion is an estimate, corrected by the finer mesh's stress and a guessed stiffness, and can differ by 0.05 Å from its relaxed structure's.", "segregation_energy_on_the_site_nearest_the_fault's_middle_eV": {"r2SCAN": -1.663, "PBEsol": -1.467, "RPBE": -1.517}, "agreement": "The methods agree on the sign. They span 0.196, or 13% of their mean size.", "sites": [{"height_ang": -1.13, "segregation_energy_eV": {"r2SCAN": -1.663, "PBEsol": -1.467, "RPBE": -1.517}, "r2SCAN": {"without_the_guest": {"stacking": "cubic", "neighbours_ang": "3 Os at 2.678, 6 Os at 2.738, 3 Os at 2.753", "bader_charge_e": -0.02}, "neighbours_ang": "3 Os at 2.835, 1 Os at 2.860, 2 Os at 2.867, 4 Os at 2.883, 2 Os at 2.886", "move_off_the_site_ang": 0.1, "bader_charge_e": 1.12, "segregation_on_the_coarser_mesh_eV": -1.746}}, {"height_ang": -3.29, "segregation_energy_eV": {"r2SCAN": -0.494, "PBEsol": -0.438, "RPBE": -0.442}, "r2SCAN": {"without_the_guest": {"stacking": "hexagonal", "neighbours_ang": "3 Os at 2.661, 3 Os at 2.678, 6 Os at 2.738", "bader_charge_e": 0.02}, "neighbours_ang": "3 Os at 2.771, 6 Os at 2.836, 3 Os at 2.855", "move_off_the_site_ang": 0.12, "bader_charge_e": 1.04, "segregation_on_the_coarser_mesh_eV": -0.522}}, {"height_ang": -5.43, "segregation_energy_eV": {"r2SCAN": 0.011}, "r2SCAN": {"without_the_guest": {"stacking": "hexagonal", "neighbours_ang": "3 Os at 2.661, 3 Os at 2.684, 6 Os at 2.738", "bader_charge_e": 0.0}, "neighbours_ang": "3 Os at 2.764, 3 Os at 2.799, 4 Os at 2.838, 2 Os at 2.842", "move_off_the_site_ang": 0.0, "bader_charge_e": 1.01, "segregation_on_the_coarser_mesh_eV": -0.035}}, {"height_ang": -9.76, "segregation_energy_eV": {"r2SCAN": 0.004}, "r2SCAN": {"without_the_guest": {"stacking": "hexagonal", "neighbours_ang": "6 Os at 2.675, 6 Os at 2.738", "bader_charge_e": 0.0}, "neighbours_ang": "5 Os at 2.790, 1 Os at 2.794, 6 Os at 2.838", "move_off_the_site_ang": 0.01, "bader_charge_e": 1.02, "segregation_on_the_coarser_mesh_eV": 0.006}}, {"height_ang": -11.91, "role": "the reference", "stands_at_eV": 0.0, "r2SCAN": {"without_the_guest": {"stacking": "hexagonal", "neighbours_ang": "3 Os at 2.673, 3 Os at 2.678, 6 Os at 2.738", "bader_charge_e": 0.0}, "neighbours_ang": "3 Os at 2.782, 3 Os at 2.796, 4 Os at 2.837, 2 Os at 2.841", "move_off_the_site_ang": 0.01, "bader_charge_e": 1.02}}], "change_in_the_fault's_energy_for_each_percent_of_those_sites_mJ_per_m2": {"about": "It's an estimate for dilute guests spread at random, with no segregation. One part sums the energies on the 6 atomic planes of Os nearest the fault, and is uncertain by about 0.7, from the reference alone. The other is from the fault's own stress, as each per cent changes the lattice by +0.28%, taken as alike along all axes.", "r2SCAN": -91.5, "its_parts": {"from_the_sites": -105.9, "from_the_lattice": 14.4}}, "relaxation_volume_at_the_reference_from_the_cell's_pressure_r2SCAN_ang3": 11.8, "clean_fault_r2SCAN": {"energy_mJ_per_m2": 810, "expansion_along_the_normal_ang": 0.08, "volume_for_each_site_ang3": 14.06}, "perfect_crystal_r2SCAN": {"space_group": "P6_3/mmc (194)", "unstrained_cell_to_which_the_indices_refer": {"a_ang": 2.738, "b_ang": 2.738, "c_ang": 4.318, "alpha": 90.0, "beta": 90.0, "gamma": 120.0}, "bulk_modulus_at_fixed_shape_and_sites_GPa": 427}, "structures_r2SCAN": {"about": "The atoms are those nearest the guest, in Å from it, with z along the fault's normal.", "cell_ang": [[8.214, -4.743, 0.0], [0.0, 9.485, 0.0], [-1.369, -0.79, 25.987]], "at_a_height_of_-1.13_ang": ["La 0.000 0.000 0.000", "Os 0.013 -1.683 2.280", "Os -1.451 0.853 2.280", "Os 1.469 0.848 2.275", "Os -1.403 -0.810 -2.357", "Os 0.008 1.635 -2.355", "Os 1.420 -0.810 -2.355", "Os -1.451 -2.487 -0.092", "Os -2.879 -0.013 -0.092", "Os 1.460 -2.487 -0.090", "Os -1.424 2.508 -0.090", "Os 1.432 2.504 -0.090", "Os 2.885 -0.012 -0.090", "Os -2.674 -1.544 2.128", "Os 2.694 -1.547 2.125", "Os 0.007 3.106 2.125", "Os 0.007 -3.121 -2.255", "Os -2.700 1.567 -2.255", "Os 2.715 1.567 -2.258", "Os 0.007 0.004 -4.428", "Os -1.371 -0.792 4.350", "Os 0.006 1.592 4.351", "Os 1.382 -0.791 4.351", "Os -1.335 -3.939 2.174", "Os -4.079 0.814 2.174", "Os 1.357 -3.941 2.169", "Os -2.734 3.146 2.169", "Os 0.004 -4.736 -0.120", "Os -4.100 2.372 -0.120", "Os 4.106 2.371 -0.120"], "at_the_reference": ["La 0.000 0.000 0.000", "Os 0.004 -1.643 2.243", "Os -1.421 0.825 2.243", "Os 1.426 0.823 2.245", "Os 0.005 -1.637 -2.265", "Os -1.415 0.823 -2.265", "Os 1.423 0.821 -2.265", "Os -1.417 -2.456 -0.011", "Os -2.835 0.001 -0.011", "Os 1.424 -2.455 -0.010", "Os -1.414 2.461 -0.010", "Os 1.421 2.460 -0.010", "Os 2.841 0.001 -0.010", "Os -2.715 -1.568 2.146", "Os 2.722 -1.569 2.146", "Os 0.002 3.141 2.146", "Os -2.715 -1.568 -2.172", "Os 2.723 -1.568 -2.172", "Os 0.003 3.142 -2.172", "Os 0.002 0.001 4.322", "Os 0.004 0.002 -4.343", "Os -1.362 -3.958 2.177", "Os -4.109 0.799 2.177", "Os 1.368 -3.958 2.176", "Os -2.744 3.164 2.176", "Os 1.371 -3.958 -2.200", "Os -2.742 3.166 -2.200", "Os 2.750 3.165 -2.200", "Os 4.116 0.799 -2.200", "Os 0.004 -4.739 -0.010"]}, "run_times": ["r²SCAN relaxation of the perfect crystal, in the DFT code (2 atoms): 24 s on 8 vCPUs (AMD EPYC).", "r²SCAN relaxation of a fault, with single points of it and of the perfect crystal, in the DFT code (12 atoms): 602 s on 16 vCPUs (AMD EPYC 9755).", "a search of a guest's sites and forms on the learned potential PET-MAD (144 atoms): 81 s on 16 vCPUs (AMD EPYC).", "r²SCAN runs of the wide cell without a guest, in the DFT code, 2 runs (144 atoms): 326 to 1,464 s each on 16 vCPUs (AMD EPYC 9755, Intel Xeon).", "r²SCAN relaxation and single point of a guest at one site, in the DFT code, 5 runs (144 atoms): 75 to 80 s each on one H100.", "PBEsol search for the perfect crystal's volume, in the DFT code (2 atoms): 12 s on 8 vCPUs (AMD EPYC).", "PBEsol single points on r²SCAN's structures, in the DFT code, 3 runs (144 atoms): 928 to 2,039 s each on 16 vCPUs (AMD EPYC 9755, Intel Xeon, Intel Xeon 6975P-C).", "RPBE search for the perfect crystal's volume, in the DFT code (2 atoms): 15 s on 8 vCPUs (AMD EPYC).", "RPBE single points on r²SCAN's structures, in the DFT code, 3 runs (144 atoms): 1,100 to 1,642 s each on 16 vCPUs (AMD EPYC 9755, Intel Xeon 6975P-C)."]}